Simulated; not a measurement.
{"molecule": "MnOF2", "what": "How difluorooxomanganese ionises, takes up an electron and breaks into ions, in the gas", "formula": "F2MnO", "about": "Each species is calculated as one molecule in vacuum, in its lowest form found. Molecules are chosen to fill series, and some have never been made.", "series": ["The ions of MOF2, in the gas", "The ions of Mn(O)X2, in the gas", "The ions of MnOFₙ, in the gas", "Ions by the loss of O from MOF2, in the gas", "Ions by the loss of O from Mn(O)X2, in the gas", "Ions by the loss of O from MnOFₙ, in the gas", "Ions by the loss of F from MOF2, in the gas", "Ions by the loss of X from Mn(O)X2, in the gas"], "method": {"program": "PySCF 2.15.1, with density fitting. Our own code converges most of its orbitals, by direct minimisation, moves the atoms, and does some of its sums in a faster order.", "structures": "Relaxed in ωB97X-D3(BJ) and def2-TZVP (def2-SVP on C and H past 12 atoms), with core potentials beyond Kr, and with diffuse s and p functions for an anion. Differences of its forces gave the harmonic vibrations. Hirshfeld's charges and spins rest on spherical, spin-restricted Hartree–Fock atoms in their ground configurations, with fractional fillings.", "search": "A neutral's shapes, conformers and spins were searched with the learned potential OrbMol-v2, and then with DFT. Each ion was relaxed in its likely spins, first in def2-SVP, from the neutral's structure, from forms that the potential proposed and, with up to 8 atoms, from stretched and bent ones. It's the lowest form that any start reached, even if its bonds changed. Other isomers weren't searched for, and may lie lower.", "energies": "Differences of single points on those structures, with all electrons and scalar relativity (X2C), in x2c-TZVPPall with diffuse s, p and d functions (on H, x2c-TZVPall with a diffuse s). Each electronic state is the lowest found in ωB97X-D3(BJ), and the other methods start from it. Open shells are unrestricted, and so is a singlet where that was found to lower it. The main method is ωB97M-V, whose VV10 term is added after convergence, and B2GP-PLYP is a double hybrid. Each species has the spin that is lowest in ωB97M-V, unless all three other functionals put another lower. PBE0, and r²SCAN more so, tend to spread a hole or an extra electron too widely, which makes such ions too stable. An anion counts only if it holds its electron, in ωB97M-V and at its own structure, since the energy of one that doesn't depends on the basis.", "CCSD(T)": "On BHandHLYP's determinant of the same state, in x2c-QZVPPall with diffuse s to f functions (on H, x2c-TZVPPall with diffuse s and p). The empty orbitals are cut to the natural ones with fillings over about 10⁻⁴, and MP2 adds the rest. The valence is correlated, with the outer core of groups 1 to 12 and the filled d shell of groups 13 and 14. It isn't extrapolated to a complete basis.", "shared_terms": "Every method's value includes the same spin–orbit shift, from two-component X2C with Boettger's screening, in a split-valence basis, with 30% exact and 70% non-collinear Slater exchange, whose spin part is scaled where a transition metal's spin would otherwise change. In tests that scaling itself lowered a state by up to 0.14 eV (2% of an ionisation energy), and which states had it isn't recorded. The shift can also miss much of a degenerate level's lowering, which matters most in small radicals of heavy metals. Adiabatic values and thresholds are for 0 K, with the same unscaled zero-point energies. Vertical ones have none. An affinity is positive where the anion lies below the neutral.", "neutrals_whose_search_was_refined_in_PBE0-D3(BJ)_in_dft": ["MnF2"]}, "checks_against_measurements": ["On 24 measured vertical ionisation energies of transition metals' compounds (d⁰ and d¹⁰ halides and oxides, metallocenes and two carbonyls), ωB97M-V is off by a mean of 0.22 eV (2.3%), which passes the limit of 5% that was set beforehand, as do its trends. It had no case like this one, so this counts as unchecked.", "On 23 measured adiabatic ionisation energies of transition metals' compounds (small oxides, carbonyls, Cp compounds and three monofluorides), ωB97M-V is off by a mean of 0.22 eV (2.9%), which passes the limit of 5% that was set beforehand, as do its trends. It had no case like this one, so this counts as unchecked.", "On 36 measured adiabatic electron affinities of transition metals' compounds (mostly oxides and carbonyls, with only two halides), ωB97M-V is off by a mean of 0.20 eV (9.8%), which passes the limit of 12% that was set beforehand, as do its trends. It had no case like this one, so this counts as unchecked.", "On 14 measured vertical detachment energies (two thirds of them of metal halides' closed-shell anions), ωB97M-V is off by a mean of 0.13 eV (2.7%), but that is too few to judge. It gave no value for 1 more. Its mean signed error is -2.0%, and its largest is 0.22 eV. Its differences between related molecules are 17% off, and 5 of the 5 that are clearly not zero have the right sign. The other methods' mean errors are PBE0-D3(BJ) 11.1% on 14, r²SCAN-D4 15.0% on 14, B2GP-PLYP-D3(BJ) 5.4% on 14, CCSD(T) 1.2% on 14.", "On 16 measured thresholds of dissociative ionisation (of halomethanes, three hydrides and three carbonyls), ωB97M-V is off by a mean of 0.25 eV (2.1%), which passes the limit of 3% that was set beforehand, as do its trends. It had no case like this one, so this counts as unchecked.", "Vertical affinities and the other thresholds have no check of their own."], "check_of_the_search": "120 of these molecules, of up to 25 atoms, were drawn at random and calculated again from other starts, with twice the search. Of 63 main-group ones, 59 kept their ionisation energies and adiabatic affinity within 0.05 eV (about 0.5% of an ionisation energy), and in 1 a value changed by over 0.2 eV or only one search found the ion. Of 57 with a transition metal, 54 kept their ionisation energies and adiabatic affinity within 0.05 eV (about 0.5% of an ionisation energy), and in none a value changed by over 0.2 eV or only one search found the ion.", "check_in_a_second_code": "Psi4 1.11 repeated ωB97M-V's single points for 56 small molecules drawn at random, from its own first guess and with no search for the electronic state. Of 99 adiabatic ionisation energies and affinities, 88 agree within 0.02 eV (about 0.2% of an ionisation energy, or 1% of an affinity), and 9 differ by over 0.1 eV. In 8 of those Psi4's total energies are the higher, as they would be if it stopped in a higher state. The median difference is 0.3 meV. ", "doubts": ["Some of these results are doubtful; see the notes after them."], "ionisation": {"vertical_ionisation_energy": {"eV": {"ωB97M-V": 11.75, "PBE0-D3(BJ)": 11.63, "r²SCAN-D4": 11.12, "B2GP-PLYP-D3(BJ)": 11.26, "CCSD(T)": 11.54}, "agreement": "They agree on its sign, and span 0.63 eV (5% of ωB97M-V's).", "of_which_eV": {"spin–orbit": 0.0}}, "adiabatic_ionisation_energy": {"eV": {"ωB97M-V": 11.54, "PBE0-D3(BJ)": 11.42, "r²SCAN-D4": 10.94, "B2GP-PLYP-D3(BJ)": 11.07, "CCSD(T)": 11.33}, "agreement": "They agree on its sign, and span 0.60 eV (5% of ωB97M-V's).", "of_which_eV": {"zero-point": -0.01, "spin–orbit": 0.0}}, "the_ion's_relaxation_from_the_neutral's_structure_in_ωB97M-V_eV": -0.2, "the_orbital_that_is_emptied_in_ωB97M-V": {"percent_on": {"O 2p": 75, "Mn 3d": 21}, "rms_radius_Å": 1.1, "without_that_electron_it_is_a": "triplet"}}, "attachment": {"vertical_electron_affinity": {"eV": {"ωB97M-V": 2.18, "PBE0-D3(BJ)": 2.04, "r²SCAN-D4": 1.66, "B2GP-PLYP-D3(BJ)": 2.88, "CCSD(T)": 2.06}, "agreement": "They agree on its sign, and span 1.22 eV (56% of ωB97M-V's).", "of_which_eV": {"spin–orbit": 0.0}}, "adiabatic_electron_affinity": {"eV": {"ωB97M-V": 3.1, "PBE0-D3(BJ)": 2.92, "r²SCAN-D4": 2.54, "B2GP-PLYP-D3(BJ)": 3.33, "CCSD(T)": 2.93}, "agreement": "They agree on its sign, and span 0.79 eV (25% of ωB97M-V's).", "of_which_eV": {"zero-point": 0.06, "spin–orbit": 0.0}}, "anion's_vertical_detachment_energy": {"eV": {"ωB97M-V": 3.91, "PBE0-D3(BJ)": 3.73, "r²SCAN-D4": 3.34, "B2GP-PLYP-D3(BJ)": 3.97, "CCSD(T)": 3.82}, "agreement": "They agree on its sign, and span 0.63 eV (16% of ωB97M-V's).", "of_which_eV": {"spin–orbit": 0.0}}, "the_ion's_relaxation_from_the_neutral's_structure_in_ωB97M-V_eV": -0.86, "the_extra_electron's_orbital_in_the_relaxed_anion_in_ωB97M-V": {"percent_on": {"O 2p": 41, "Mn 3d": 37, "F 2p": 11, "Mn 4s": 8}, "rms_radius_Å": 1.4, "without_that_electron_it_is_a": "quartet"}}, "breaking": {"a_threshold_is": "The least energy that an electron has to bring, for two parts at rest in their lowest forms. An ion can appear later than that, since no barrier or rate of breaking is calculated, and attachment happens only at the molecule's resonances, which aren't calculated either. A negative threshold means that the step gives out energy. To break a bond into neutrals or an ion pair, an electron usually has to excite the molecule first, which can take several eV more than the energy given. Only the breaks that are listed were calculated, and another, such as one within a ligand or the loss of H2 or HX, may need less.", "breaks": [{"parts": [{"species": "MnF2", "name": "manganese difluoride", "spins": {"MnF2": "sextet", "MnF2⁺": "quintet", "MnF2⁻": "quintet"}, "in_ωB97M-V_eV": {"adiabatic ionisation energy": 11.13, "adiabatic electron affinity": 1.24}}, {"species": "O", "name": "oxygen atom", "spins": {"O": "triplet", "O⁺": "quartet", "O⁻": "doublet"}, "in_ωB97M-V_eV": {"adiabatic ionisation energy": 13.79, "adiabatic electron affinity": 1.47}}], "thresholds": [{"bond dissociation energy at 0 K": "MnOF2 → MnF2 + O", "eV": {"ωB97M-V": 2.45, "PBE0-D3(BJ)": 2.53, "r²SCAN-D4": 3.52, "B2GP-PLYP-D3(BJ)": 1.67, "CCSD(T)": 2.63}, "agreement": "They agree on its sign, and span 1.85 eV (76% of ωB97M-V's).", "of_which_eV": {"zero-point": -0.1, "spin–orbit": 0.0}}, {"dissociative ionisation": "e⁻ + MnOF2 → MnF2⁺ + O + 2 e⁻", "eV": {"ωB97M-V": 13.57, "PBE0-D3(BJ)": 13.61, "r²SCAN-D4": 14.2, "B2GP-PLYP-D3(BJ)": 12.99, "CCSD(T)": 13.97}, "agreement": "They agree on its sign, and span 1.21 eV (9% of ωB97M-V's).", "of_which_eV": {"zero-point": -0.08, "spin–orbit": 0.0}, "dissociation_energy_of_MnOF2⁺_into_these_in_ωB97M-V_eV": 2.04}, {"dissociative ionisation": "e⁻ + MnOF2 → MnF2 + O⁺ + 2 e⁻", "eV": {"ωB97M-V": 16.23, "PBE0-D3(BJ)": 16.36, "r²SCAN-D4": 17.21, "B2GP-PLYP-D3(BJ)": 15.32, "CCSD(T)": 16.13}, "agreement": "They agree on its sign, and span 1.89 eV (12% of ωB97M-V's).", "of_which_eV": {"zero-point": -0.1, "spin–orbit": 0.0}, "dissociation_energy_of_MnOF2⁺_into_these_in_ωB97M-V_eV": 4.69}, {"dissociative attachment": "e⁻ + MnOF2 → MnF2⁻ + O", "eV": {"ωB97M-V": 1.21, "PBE0-D3(BJ)": 1.56, "r²SCAN-D4": 2.53, "B2GP-PLYP-D3(BJ)": 0.74, "CCSD(T)": 1.63}, "agreement": "They agree on its sign, and span 1.79 eV (148% of ωB97M-V's).", "of_which_eV": {"zero-point": -0.11, "spin–orbit": 0.0}, "dissociation_energy_of_MnOF2⁻_into_these_in_ωB97M-V_eV": 4.3}, {"dissociative attachment": "e⁻ + MnOF2 → MnF2 + O⁻", "eV": {"ωB97M-V": 0.98, "PBE0-D3(BJ)": 1.17, "r²SCAN-D4": 2.03, "B2GP-PLYP-D3(BJ)": 0.3, "CCSD(T)": 1.24}, "agreement": "They agree on its sign, and span 1.73 eV (177% of ωB97M-V's).", "of_which_eV": {"zero-point": -0.1, "spin–orbit": 0.0}, "dissociation_energy_of_MnOF2⁻_into_these_in_ωB97M-V_eV": 4.07}, {"ion pair": "e⁻ + MnOF2 → MnF2⁺ + O⁻ + e⁻", "eV": {"ωB97M-V": 12.1, "PBE0-D3(BJ)": 12.24, "r²SCAN-D4": 12.71, "B2GP-PLYP-D3(BJ)": 11.61, "CCSD(T)": 12.57}, "agreement": "They agree on its sign, and span 1.10 eV (9% of ωB97M-V's).", "of_which_eV": {"zero-point": -0.08, "spin–orbit": 0.0}}]}, {"parts": [{"species": "MnOF", "name": "fluorooxomanganese", "spins": {"MnOF": "quintet", "MnOF⁺": "quartet", "MnOF⁻": "sextet"}, "in_ωB97M-V_eV": {"adiabatic ionisation energy": 10.39, "adiabatic electron affinity": 2.26}}, {"species": "F", "name": "fluorine atom", "spins": {"F": "doublet", "F⁺": "triplet", "F⁻": "singlet"}, "in_ωB97M-V_eV": {"adiabatic ionisation energy": 17.43, "adiabatic electron affinity": 3.34}}], "thresholds": [{"bond dissociation energy at 0 K": "MnOF2 → MnOF + F", "eV": {"ωB97M-V": 4.0, "PBE0-D3(BJ)": 4.0, "r²SCAN-D4": 4.78, "B2GP-PLYP-D3(BJ)": 3.42, "CCSD(T)": 4.26}, "agreement": "They agree on its sign, and span 1.36 eV (34% of ωB97M-V's).", "of_which_eV": {"zero-point": -0.1, "spin–orbit": 0.0}}, {"dissociative ionisation": "e⁻ + MnOF2 → MnOF⁺ + F + 2 e⁻", "eV": {"ωB97M-V": 14.38, "PBE0-D3(BJ)": 14.33, "r²SCAN-D4": 14.69, "B2GP-PLYP-D3(BJ)": 14.1, "CCSD(T)": 14.6}, "agreement": "They agree on its sign, and span 0.59 eV (4% of ωB97M-V's).", "of_which_eV": {"zero-point": -0.09, "spin–orbit": 0.0}, "dissociation_energy_of_MnOF2⁺_into_these_in_ωB97M-V_eV": 2.85}, {"dissociative ionisation": "e⁻ + MnOF2 → MnOF + F⁺ + 2 e⁻", "eV": {"ωB97M-V": 21.43, "PBE0-D3(BJ)": 21.43, "r²SCAN-D4": 22.31, "B2GP-PLYP-D3(BJ)": 20.79, "CCSD(T)": 21.59}, "agreement": "They agree on its sign, and span 1.52 eV (7% of ωB97M-V's).", "of_which_eV": {"zero-point": -0.1, "spin–orbit": 0.0}, "dissociation_energy_of_MnOF2⁺_into_these_in_ωB97M-V_eV": 9.89}, {"dissociative attachment": "e⁻ + MnOF2 → MnOF⁻ + F", "eV": {"ωB97M-V": 1.73, "PBE0-D3(BJ)": 1.76, "r²SCAN-D4": 2.45, "B2GP-PLYP-D3(BJ)": 0.91, "CCSD(T)": 1.85}, "agreement": "They agree on its sign, and span 1.54 eV (89% of ωB97M-V's).", "of_which_eV": {"zero-point": -0.1, "spin–orbit": 0.0}, "dissociation_energy_of_MnOF2⁻_into_these_in_ωB97M-V_eV": 4.83}, {"dissociative attachment": "e⁻ + MnOF2 → MnOF + F⁻", "eV": {"ωB97M-V": 0.66, "PBE0-D3(BJ)": 0.78, "r²SCAN-D4": 1.5, "B2GP-PLYP-D3(BJ)": 0.06, "CCSD(T)": 0.92}, "agreement": "They agree on its sign, and span 1.44 eV (218% of ωB97M-V's).", "of_which_eV": {"zero-point": -0.1, "spin–orbit": 0.0}, "dissociation_energy_of_MnOF2⁻_into_these_in_ωB97M-V_eV": 3.76}, {"ion pair": "e⁻ + MnOF2 → MnOF⁺ + F⁻ + e⁻", "eV": {"ωB97M-V": 11.05, "PBE0-D3(BJ)": 11.11, "r²SCAN-D4": 11.4, "B2GP-PLYP-D3(BJ)": 10.75, "CCSD(T)": 11.26}, "agreement": "They agree on its sign, and span 0.65 eV (6% of ωB97M-V's).", "of_which_eV": {"zero-point": -0.09, "spin–orbit": 0.0}}]}], "notes": ["In ωB97M-V the lowest dissociative ionisation here is e⁻ + MnOF2 → MnF2⁺ + O + 2 e⁻, at 13.57 eV. It's the lowest in the other methods too.", "In ωB97M-V the lowest dissociative attachment here is e⁻ + MnOF2 → MnOF + F⁻, at 0.66 eV. It's the lowest in the other methods too."]}, "structures": [{"species": "MnOF2", "spin": "quartet", "⟨S²⟩_in_ωB97M-V": 3.88, "spins_relaxed": ["doublet", "quartet"], "starts_relaxed": {"by the learned potential": 34, "by DFT": 10}, "in_ωB97X-D3(BJ)": {"parts": [{"part": "Mn", "count": 1, "Hirshfeld_charge_e": 0.71, "Hirshfeld_spin": 2.94}, {"part": "O", "count": 1, "distances_Å": {"Mn–O": 1.548}, "Hirshfeld_charge_e": -0.23, "Hirshfeld_spin": -0.11}, {"part": "F", "count": 2, "distances_Å": {"Mn–F": 1.729}, "Hirshfeld_charge_e": -0.24, "Hirshfeld_spin": 0.09}], "angles_degrees": {"F–Mn–F": [124], "F–Mn–O": [118]}, "zero_point_energy_eV": 0.194, "harmonic_wavenumbers_cm⁻¹": "168 187 272 674 780 1049", "atoms_Å": "Mn 0.000 0.000 0.000; O -0.330 0.704 -1.339; F -1.236 -0.076 1.206; F 1.584 -0.662 0.204"}}, {"species": "MnOF2⁺", "spin": "triplet", "⟨S²⟩_in_ωB97M-V": 2.45, "spins_relaxed": ["singlet", "triplet", "quintet"], "starts_relaxed": {"by the learned potential": 60, "by DFT": 18}, "in_ωB97X-D3(BJ)": {"parts": [{"part": "Mn", "count": 1, "Hirshfeld_charge_e": 1.01, "Hirshfeld_spin": 2.5}, {"part": "O", "count": 1, "distances_Å": {"Mn–O": 1.539}, "Hirshfeld_charge_e": 0.1, "Hirshfeld_spin": -0.73}, {"part": "F", "count": 2, "distances_Å": {"Mn–F": 1.652}, "Hirshfeld_charge_e": -0.05, "Hirshfeld_spin": 0.12}], "angles_degrees": {"F–Mn–F": [120], "F–Mn–O": [120]}, "zero_point_energy_eV": 0.188, "harmonic_wavenumbers_cm⁻¹": "131 203 261 696 835 902", "atoms_Å": "Mn 0.000 0.000 0.000; O -0.443 0.424 -1.412; F -1.077 0.056 1.251; F 1.550 -0.510 0.256"}}, {"species": "MnOF2⁻", "spin": "quintet", "⟨S²⟩_in_ωB97M-V": 6.19, "spins_relaxed": ["singlet", "triplet", "quintet"], "starts_relaxed": {"by the learned potential": 44, "by DFT": 11}, "in_ωB97X-D3(BJ)": {"parts": [{"part": "Mn", "count": 1, "Hirshfeld_charge_e": 0.34, "Hirshfeld_spin": 3.93}, {"part": "O", "count": 1, "distances_Å": {"Mn–O": 1.687}, "Hirshfeld_charge_e": -0.53, "Hirshfeld_spin": -0.13}, {"part": "F", "count": 2, "distances_Å": {"Mn–F": 1.855}, "Hirshfeld_charge_e": -0.41, "Hirshfeld_spin": 0.1}], "angles_degrees": {"F–Mn–F": [101], "F–Mn–O": [129, 130]}, "zero_point_energy_eV": 0.137, "harmonic_wavenumbers_cm⁻¹": "54i 193 203 494 553 761", "atoms_Å": "Mn 0.000 0.000 0.000; O -0.362 0.807 -1.436; F -1.070 -0.306 1.484; F 1.582 -0.821 0.510"}}], "notes_on_the_results": {"doubts": ["ωB97M-V is 0.47 eV from CCSD(T) for e⁻ + MnOF2 → MnF2⁺ + O⁻ + e⁻ (and over 0.35 eV for 2 more thresholds), so the main value is unsure.", "CCSD(T) is unsure, since its triples move it by 1.12 eV for e⁻ + MnOF2 → MnF2 + O⁺ + 2 e⁻ (and over 0.6 eV for 8 more thresholds).", "The double hybrid lies 0.91 eV outside the other functionals' range for e⁻ + MnOF2 → MnF2 + O⁺ + 2 e⁻ (and over 0.6 eV for the vertical electron affinity and 4 more thresholds). Either side may be wrong, as where one determinant describes a species badly.", "In the reference determinant of CCSD(T), MnOF2 is a mixture of spins (⟨S²⟩ is 4.24, against 3.75 for a pure quartet), which makes CCSD(T) and B2GP-PLYP-D3(BJ) less sure.", "In ωB97M-V, MnOF2⁺ is a mixture of spins (⟨S²⟩ is 2.45, against 2.00 for a pure triplet), and no energy is corrected for that.", "In the reference determinant of B2GP-PLYP-D3(BJ), MnOF2⁻ is a mixture of spins (⟨S²⟩ is 6.68, against 6.00 for a pure quintet), which makes B2GP-PLYP-D3(BJ) less sure.", "In the reference determinant of CCSD(T), MnF2⁻ is a mixture of spins (⟨S²⟩ is 6.52, against 6.00 for a pure quintet), which makes CCSD(T) and B2GP-PLYP-D3(BJ) less sure.", "In ωB97M-V, MnOF is a mixture of spins (⟨S²⟩ is 6.76, against 6.00 for a pure quintet), and no energy is corrected for that.", "In ωB97M-V, MnOF⁺ is a mixture of spins (⟨S²⟩ is 4.52, against 3.75 for a pure quartet), and no energy is corrected for that.", "In ωB97M-V, MnOF2⁺ at the neutral's structure is a mixture of spins (⟨S²⟩ is 2.53, against 2.00 for a pure triplet), and no energy is corrected for that.", "In ωB97M-V, MnOF2 at the anion's structure is a mixture of spins (⟨S²⟩ is 4.28, against 3.75 for a pure quartet), and no energy is corrected for that."]}, "run_times": ["search over shapes, conformers and spins, with the learned potential OrbMol-v2, 2 runs (3 to 4 atoms): 12 to 19 s each on 4 vCPUs (AMD EPYC).", "ωB97X-D3(BJ) relaxations of a neutral species, with its vibrations, and its single points in four functionals and with spin–orbit coupling, and its ions at that structure, its Hartree–Fock orbitals and its dipole in small fields, in PySCF, 5 runs (1 to 4 atoms): 14 to 532 s each on 4 vCPUs (AMD EPYC).", "CCSD(T) in a quadruple-zeta basis, in PySCF, 6 runs (4 atoms): 393 to 829 s each on 16 vCPUs (AMD EPYC).", "search over the ions' shapes, conformers and spins, with the learned potential OrbMol-v2, 3 runs (3 to 4 atoms): 21 to 39 s each on 4 vCPUs (AMD EPYC).", "ωB97X-D3(BJ) relaxations of a cation, with its vibrations, and its single points in four functionals and with spin–orbit coupling, in PySCF, 5 runs (1 to 4 atoms): 7 to 465 s each on 4 vCPUs (AMD EPYC).", "ωB97X-D3(BJ) relaxations of an anion, with its vibrations, and its single points in four functionals and with spin–orbit coupling, in PySCF, 5 runs (1 to 4 atoms): 10 to 621 s each on 4 vCPUs (AMD EPYC).", "CCSD(T) in a quadruple-zeta basis, in PySCF, 12 runs (3 atoms): 95 to 266 s each on 8 vCPUs (AMD EPYC, Intel Xeon).", "CCSD(T) in a quadruple-zeta basis, in PySCF, 6 runs (1 atoms): 5 to 10 s each on 4 vCPUs (AMD EPYC)."]}